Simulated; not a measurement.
{"property": "binding of a point defect to a dislocation", "host": "GaN", "host_structure": "wurtzite", "dislocation": "threading mixed (a+c) dislocation", "burgers_vector": "1/3⟨11-23⟩, 6.08 Å long", "line": "[0001]", "glide_plane": "{1-100}", "form": "a bonding from a further search, split or spread over 8 Å", "defect": "interstitial Na", "series": ["Interstitials at the threading mixed (a+c) dislocation in GaN, by defect", "Interstitial Na at the dislocations of GaN, by dislocation"], "definition": "The defect's energy in the perfect crystal less that at its best place found at the core, each over the same cell without it, so that a positive value means attraction. The defect is defined by the atoms added and removed, and may take any shape. The main value has the Fermi level at the middle of each method's own gap, and on each side the charge that HSE06 makes stable there, among those found. The cores' own bands keep their filling.", "cell": "A periodic cell of 672 atoms, 10.4 Å long along the line, has two straight dislocations of opposite sign. Each lies 17 Å from the nearest other, and the cell was strained to cancel its mean stress, except along the line. One dislocation takes the defect.", "method": "Plane-wave PAW DFT in our DFT code, at 0 K, with no vibrations or spin–orbit coupling. Every run has a cutoff of 330 eV (the middle of its fade, and below the program's default for many elements) and Gaussian smearing of 0.01 eV. r²SCAN relaxed the structures, at its own lattice. The values in HSE06 and a dielectric-dependent r²SCAN hybrid (18.4% exact exchange, which is 1/ε∞ in r²SCAN) are single points on those. Each supercell's energy follows our DFT code's search for lower electronic states, magnetic ones included. The reference is a perfect supercell of 672 atoms with the same length along the line. Forces are under 0.02 eV/Å, at the k-point (¼, ¼, ¼). Charged cells have Kumagai and Oba's correction, with r²SCAN's static permittivity (a mean of 9.9), and the two cells are aligned by the potential at the atoms farthest from the cores. A charge counts only where our own test finds its carriers bound to the defect, and not spread through the cell or along a core. A carrier that only a hybrid's own relaxation would trap is missed.", "search": "At the core the learned potential PET-MAD made 96 relaxations, from unlike hollows and other places and from random leaps. At each charge of the main search another learned potential relaxed 76 starts. In 192 more in all, the interstitial had changed places with a near atom. DFT relaxed 26 structures: the lowest of those, and at other charges its own lowest and some with a bond opened. The perfect crystal was searched likewise, with 2 in DFT.", "known_errors": "This kind of calculation missed its small check against measurements. In Si, r²SCAN binds neutral O 44% and neutral B 90% more strongly than measured, and neutral Au 53% more weakly, though measurements average over sites. A weaker check of sites, mostly against images of nitride alloys, passed with 9 of 10: in eight cases in GaN, AlN and diamond (four from one experiment) r²SCAN puts the solute on the observed side of the core, as its size alone would, and in GaN it picks the dislocation that gathers more Al, but not the one that gathers more Mg. Binding energies in other hosts, and the charge levels, are unchecked. In 15 repeats, a cell with 1.8 times the atoms changed r²SCAN's binding by 0.025 eV (3%) on average, and by up to 0.08 eV (20%) for a charged dopant in GaAs. In 5, a longer line changed it by 0.016 eV (1%) on average. In 29 random cases, two searches from different seeds, one twice as wide and neither with exchanges of atoms, gave main values within 0.05 eV in 25. For a vacancy and an interstitial in SiC they differed by 0.6 and 0.7 eV (19 and 66%). In 6 cases the energy at some charge differed by over 0.1 eV, so the other charges and the levels are less sure. On 67 bindings in 14 semiconductors, r²SCAN in VASP differed by 0.024 eV (2%) on average, and at most by 0.18 eV (43%), for Cu in InP. That leaves out five in which VASP ended in another spin state, and those in which it gave no value. In 58 tests of r²SCAN, PBEsol and RPBE on small cells, these settings gave forces within 0.5% of those at 600 eV with the default cores.", "doubts": ["Some of these results are doubtful; see the notes after them."], "charge": {"at_the_core": 1, "in_the_perfect_crystal": 1}, "binding_energy_eV": {"r²SCAN": 2.91, "HSE06": 3.05, "dielectric-dependent r²SCAN hybrid": 3.29}, "by_charge": {"+3": {"r²SCAN at the core": "leaves holes in a band", "r²SCAN in the perfect crystal": "not calculated"}, "+1": {"r²SCAN at the core": "4 N + 3 Ga at 2.16–2.66 Å, 0.0 μB", "r²SCAN in the perfect crystal": "6 N + 6 Ga at 2.13–2.57 Å, 0.0 μB", "binding_eV": {"r²SCAN": 2.91, "HSE06": 3.05}}, "0": {"r²SCAN at the core": "3 N + 1 Ga at 2.22–2.70 Å, 1.0 μB", "r²SCAN in the perfect crystal": "leaves electrons in a band"}, "−1": {"r²SCAN at the core": "3 N + 1 Ga at 2.25–2.78 Å, 0.0 μB", "r²SCAN in the perfect crystal": "not calculated"}, "−2": {"r²SCAN at the core": "4 N at 2.31–2.39 Å, 1.0 μB, but not stable while the clean core is neutral, so the core itself may hold these carriers", "r²SCAN in the perfect crystal": "not calculated"}, "−3": {"r²SCAN at the core": "4 N at 2.32–2.39 Å, 0.0 μB, but not stable while the clean core is neutral, so the core itself may hold these carriers", "r²SCAN in the perfect crystal": "not calculated"}}, "charge_levels": {"about": "Transitions between the charges that count, in eV above the perfect crystal's valence edge, so with no shallow, hydrogen-like ones. HSE06 has only the charges that r²SCAN makes stable in or near its gap, at the core or in the crystal. The core's are given only within the window in which the clean core stays neutral, as judged by the clean array's bands and by opening or forming a bond to trap two carriers, with like trials of one.", "r²SCAN": {"crystal's_gap": 2.37, "in_the_perfect_crystal": "none found", "at_the_core": {"+1/−1": 1.37}}, "HSE06": {"crystal's_gap": 3.21, "in_the_perfect_crystal": "none found", "at_the_core": {"+1/−1": 1.92}}}, "by_place": {"about": "r²SCAN's binding at each unlike place that it relaxed, with the charge +1 there and in the perfect crystal.", "columns": ["x from the core's middle (Å)", "y", "the clean site's volume (% over the crystal's)", "nearest atoms", "binding (eV)"], "rows": [[0.2, -2.4, 8.1, "4 N + 3 Ga at 2.16–2.66 Å"], [0.1, -2.0, 6.8, "5 N + 3 Ga at 2.26–2.70 Å", 2.87], [0.4, -2.3, 11.0, "4 N + 3 Ga at 2.21–2.62 Å", 2.81], [0.5, -2.8, 10.0, "2 N + 2 Ga at 2.24–2.80 Å", 2.21]]}, "structures_in_r²SCAN": {"about": "Of the main states. Atoms are given in Å from the guest, with z along the line, and at the core y normal to {1-100}. The crystal's nearest neighbours are 1.95 Å apart. An interstitial's clean site is the six nearest atoms of the clean cell. A Löwdin charge depends on its basis, and suits only a comparison of the two places.", "clean_core": {"period_ang": 5.18, "in_5.18_ang_of_line": {"rings_of_3_4_5_or_7_atoms": {"4": 2}, "atoms_without_their_four_usual_neighbours": {"Ga bonded to 3 N": 2, "N bonded to 3 Ga": 2}}, "shortest_and_longest_bonds_ang": {"Ga–N": [1.84, 2.31]}, "least_and_greatest_bond_angle_deg": [81, 143]}, "at_the_core": {"ang_from_the_core's_middle": 2.4, "side": "away from the extra half-plane (stretched)", "clean_site's_Voronoi_volume_percent_over_the_crystal's": 8.1, "electron's_potential_energy_at_the_clean_site_over_the_far_atoms'_eV": -0.07, "nearest_atoms": "4 N + 3 Ga at 2.16–2.66 Å", "host_atoms_that_moved_over_0.3_bonds": 4, "Lowdin_charge_e": 0.84, "moment_added_to_the_cell_muB": 0.0, "charge_correction_eV": 0.05, "atoms": ["Na 0.00 0.00 0.00", "N -2.07 -0.44 -0.43", "N 0.65 -1.60 -1.72", "N 2.22 -0.69 1.09", "Ga 2.30 -0.76 -0.89", "N -0.77 2.34 -0.82", "Ga 1.08 2.38 -0.35", "Ga -2.26 1.40 -0.02", "Ga 0.92 -1.94 1.67", "N 2.44 1.18 -1.14", "N 1.01 2.25 1.60", "Ga -2.15 -0.37 -2.26", "N -2.18 1.23 1.94", "Ga 2.44 1.16 2.09", "Ga -0.78 2.40 2.43"]}, "in_the_perfect_crystal": {"nearest_atoms": "6 N + 6 Ga at 2.13–2.57 Å", "host_atoms_that_moved_over_0.3_bonds": 0, "Lowdin_charge_e": 0.87, "moment_added_to_the_cell_muB": 0.0, "charge_correction_eV": 0.06, "atoms": ["Na 0.00 0.00 0.00", "N 0.00 1.87 1.02", "N 1.62 -0.94 1.02", "N -1.62 -0.94 1.02", "Ga 1.76 -1.02 -1.03", "Ga 0.00 2.03 -1.03", "Ga -1.76 -1.02 -1.03", "N 1.58 0.91 -1.55", "N -1.58 0.91 -1.55", "N 0.00 -1.82 -1.55", "Ga -1.66 0.96 1.72", "Ga 1.66 0.96 1.72", "Ga 0.00 -1.91 1.72"]}}, "notes_on_the_results": {"doubts": ["Atoms over two bonds from the defect moved by up to 0.7 Å, so the core has shifted or been rebuilt, and the value holds for one defect in each 10 Å of line."]}, "run_times": ["r²SCAN relaxation of the host alone in the dipole's cell, with a search for lower electronic states, in our DFT code (672 atoms): 1,044 s on 32 vCPUs (AMD EPYC).", "a search of a defect's sites and shapes, with the learned potential PET-MAD, 2 runs (672 atoms): 266 to 708 s each on 16 vCPUs (Intel Xeon).", "r²SCAN relaxation of the defect in the dipole's cell, with a search for lower electronic states, in our DFT code, 26 runs (673 atoms): 40 to 340 s each on one H100.", "relaxations with a learned potential, and not DFT, 14 runs (673 atoms): 7 to 47 s each on one shared H100.", "r²SCAN relaxation of the host after the guest has left, in the dipole's cell, with a search for lower electronic states, in our DFT code, 5 runs (672 atoms): 43 to 86 s each on one H100.", "HSE06 single point of the defect in the dipole's cell, with a search for lower electronic states, in our DFT code, 3 runs (673 atoms): 84 to 87 s each on one H100.", "HSE06 single point of the host alone in the dipole's cell, with a search for lower electronic states, in our DFT code (672 atoms): 86 s on one H100.", "r²SCAN relaxation of carriers that the clean core traps, in the dipole's cell, with a search for lower electronic states, in our DFT code, 10 runs (672 atoms): 954 to 6,471 s each on 32 vCPUs (AMD EPYC, Intel Xeon).", "r²SCAN relaxation of the host after the guest has left, in the dipole's cell, with a search for lower electronic states, in our DFT code (672 atoms): 1,127 s on 32 vCPUs (AMD EPYC).", "HSE06 single point of carriers that the clean core traps, in the dipole's cell, with a search for lower electronic states, in our DFT code, which lacked memory, which ended unfinished: 1,293 s on 60 vCPUs (Intel Xeon).", "HSE06 single point of carriers that the clean core traps, in the dipole's cell, with a search for lower electronic states, in our DFT code (672 atoms): 4,823 s on 32 vCPUs (Intel Xeon).", "dielectric-dependent r²SCAN hybrid single point of the defect in the dipole's cell, with a search for lower electronic states, in our DFT code (673 atoms): 111 s on one H100.", "dielectric-dependent r²SCAN hybrid single point of the host alone in the dipole's cell, with a search for lower electronic states, in our DFT code (672 atoms): 103 s on one H200.", "r²SCAN relaxation of the host alone in the perfect supercell, with a search for lower electronic states, in our DFT code (672 atoms): 531 s on 32 vCPUs (AMD EPYC).", "r²SCAN relaxation of the defect in the perfect supercell, with a search for lower electronic states, in our DFT code, 2 runs (673 atoms): 45 to 49 s each on one H100.", "HSE06 single point of the defect in the perfect supercell, with a search for lower electronic states, in our DFT code (673 atoms): 85 s on one H100.", "HSE06 single point of the host alone in the perfect supercell, with a search for lower electronic states, in our DFT code (672 atoms): 81 s on one H100.", "dielectric-dependent r²SCAN hybrid single point of the defect in the perfect supercell, with a search for lower electronic states, in our DFT code (673 atoms): 107 s on one H100.", "dielectric-dependent r²SCAN hybrid single point of the host alone in the perfect supercell, with a search for lower electronic states, in our DFT code (672 atoms): 99 s on one H200."]}